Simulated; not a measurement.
{"what": "Modifying a surface, as before an etch: added H, on bare NbN(100)", "coverage": "1 H atom in the cell, which is 1.3 per nm², or 1/8 for each (1×1) cell of the unreconstructed face", "series": "The coverage changes, through 1, 2, 4, 6, 8, 12 and 16 in the cell.", "method": "Plane-wave PAW DFT in our DFT code, with a smooth cutoff centred on 570 eV, a shifted 4×4 mesh, a dipole correction, and Gaussian smearing of 0.2 eV, extrapolated to zero. Slabs and gases were relaxed in r²SCAN+rVV10. RPBE and rev-vdW-DF2 are single points on the r²SCAN+rVV10 structures and lattice, and of those only rev-vdW-DF2 has dispersion. The cell keeps the untreated lattice, so a modified layer can be strained. Energies have no zero-point, thermal or spin–orbit terms, and none is a barrier. Each slab's energy had a search for lower electronic states, spin-polarised ones included. Each gas is the lowest of a few shapes, in each functional's own lowest spin, which needn't be the measured ground state.", "starting_surface": "Nb₃₂N₃₂, over 77.5 Å². The slab was cut from the bulk crystal, with 4 atomic layers. The lowest 2 are held at the bulk's places.", "search": "Basin hopping with short anneals, on the learned potentials PET-MAD-XS and PET-MAD-S (1.6), which have no spin, tried 6,201 structures, with the added atoms on the surface, in its bonds and beneath it. The lowest structures with other added elements were also tried here, first on a learned potential. The surface's own atoms could move, but none was added or lost. A structure didn't count if a molecule had come off (but for a hydride that hydrogen bonds hold), if two like added atoms had bonded, if one lay among the held atoms, or if it stood over 6 Å above the starting top. DFT calculated 2 of them and relaxed 2, with PET-MAD-S choosing the optimiser's steps. DFT ranked them without spin, apart from the few that had a search for lower states. The lowest in this cell needn't be the real surface's form, nor one that it can reach.", "known_errors": "This surface's values haven't been checked against measurements. On elemental metals, r²SCAN+rVV10 overbound 14 measured adatoms by a mean 12% of their bonds (0.41 eV), and RPBE erred by 5%. Against nine measured enthalpies of reactions among main-group gases, the bare electronic energies were off by a mean 2% (0.16 eV) in r²SCAN+rVV10, 8% in RPBE, 5% in rev-vdW-DF2 and 2% in HSE06. Against four of tungsten's fluorides, which also lack spin–orbit coupling, r²SCAN+rVV10 overbound by a mean 7% (0.9 eV). Removal energies haven't been checked against measurements, and aren't etch rates. They can jump by several eV between coverages, with how well the hole heals. Of about 1,600 whose remaining atoms another calculation also reached, a fifth were over 10% lower with the rest in its lowest known form. RPBE's removal energies can be far below the others'. In one test each on Si, TiN and HfO₂, relaxing the slabs in RPBE at its own volume raised them by 1, 5 and 19% (up to 0.65 eV), which closed under a fifth of that difference. A second search, twice as hard and from another seed, ended over 0.05 eV a cell above or below the first in 3 of 78 plain overlayers, and in 33 of 76 rebuilt layers. Those 33 differed by a median 3% of the mean reaction energy (0.04 eV), and four by over 10%. On the same structures and one k-point, VASP differed from our DFT code by a mean 0.7% in both 173 reaction energies (0.01 eV) and 100 removal energies (0.03 eV).", "lowest_structure_in_r²SCAN+rVV10": "The added atoms lie on the surface, and break none of its back bonds.", "reaction_energies_eV (negative is downhill)": [{"reaction": "1/2 H₂(g) → H(surface)", "mean_from_the_starting_surface": {"r²SCAN+rVV10": -0.06, "RPBE": 0.14, "rev-vdW-DF2": 0.05}, "methods_on_its_sign": "they disagree"}, {"reaction": "H(g) → H(surface)", "mean_from_the_starting_surface": {"r²SCAN+rVV10": -2.4, "RPBE": -2.15, "rev-vdW-DF2": -2.38}, "methods_on_its_sign": "they agree"}], "taking_off_an_atom": {"about": "The energy to take one atom of the surface into the gas, alone or with ligands from within 5 Å. PET-MAD-S ranked up to 12 unlike atoms that have enough within that reach, mostly with only their own and the nearest others, and DFT relaxed what the easiest of those left behind. That had no further search, so each value is an upper bound on its reaction's energy in this cell. A lone atom was taken from a modified site. Bonds and moves are net changes, since a like atom can drop into the hole. Only these products were tried.", "from_this_surface": [{"leaves_as": "NbH(g)", "its_unpaired_electrons_in_r²SCAN+rVV10": 4, "energy_eV": {"r²SCAN+rVV10": 8.32, "RPBE": 7.37, "rev-vdW-DF2": 8.86}, "methods_on_the_sign": "they agree", "bonds_cut": {"Nb–N": 5}, "its_ligands": "It had 1 of its 1 ligand already.", "atoms_tried": 2, "largest_move_of_the_rest_Å": 0.21}], "from_the_starting_surface": [{"leaves_as": "Nb(g)", "its_unpaired_electrons_in_r²SCAN+rVV10": 5, "energy_eV": {"r²SCAN+rVV10": 8.64, "RPBE": 7.92, "rev-vdW-DF2": 9.38}, "methods_on_the_sign": "they agree", "bonds_cut": {"Nb–N": 5}, "atoms_tried": 1, "largest_move_of_the_rest_Å": 0.2}]}, "the_modified_layer": {"about": "All in r²SCAN+rVV10, as means over each group. For the surface's own atoms, two numbers are the values before and after the modification. Bonds are judged by distance. A back bond joins two of the starting surface's atoms, other than H and terminal groups, and counts as broken once it's 25% longer or another atom has gone into it. ICOHP (more negative for a stronger covalent bond, and not a bond energy) and the bond order ICOBI come from our DFT code's own, still provisional projection, and compare only between bonds of the same elements. Bader's charges are left out where their basins are in doubt. Löwdin's depend on the projection, and show only trends.", "added_atoms": [{"atoms": "1 H, bonded to 1 Nb", "height_over_those_Å": 1.81, "Bader_charge_e": -0.48, "Löwdin_charge_e": -0.28, "H–Nb": {"length_Å": 1.81, "ICOHP_eV": -3.74, "ICOBI": 0.73}}], "lowest_and_highest_added_atom_over_the_starting_top_Å": [1.68, 1.68], "mean_distance_to_the_nearest_like_added_atom_Å": {"H": 8.81}, "the_surface's_atoms": [{"atoms": "1 Nb, bonded to 1 H of the added atoms", "rise_Å": 0.18, "Bader_charge_e": [1.81, 1.92], "change_of_Löwdin_charge_e": -0.03, "back_bonds_an_atom": {"before": 5.0, "kept": 5.0}, "kept_back_bonds": {"to": "N", "length_Å": [2.19, 2.235], "ICOHP_eV": [-3.76, -3.3], "ICOBI": [0.57, 0.484]}}], "broken_back_bonds_in_the_cell": 0}, "levels_eV": {"work_function_before_and_after": {"r²SCAN+rVV10": [3.18, 3.72], "RPBE": [3.0, 3.55], "rev-vdW-DF2": [3.56, 4.05]}, "its_change": {"r²SCAN+rVV10": 0.54, "RPBE": 0.55, "rev-vdW-DF2": 0.49}}, "other_structures": {"others_that_r²SCAN+rVV10_relaxed_to_within_0.01_to_0.2_eV_a_cell": 0, "some_with_other_sites_or_bonds (which needn't be the next lowest)": [{"r²SCAN+rVV10_energy_above_this_one_eV_a_cell": 0.32, "added_atoms": "1 H bonded to 1 N. Broken bonds of the surface's own: 1."}]}, "structure": {"about": "Relaxed in r²SCAN+rVV10, in Cartesian Å, and without its 32 deepest atoms.", "cell": [[8.805, 0.0, 0.0], [0.0, 8.805, 0.0], [0.0, 0.0, 26.0]], "added": ["H 6.65 2.25 10.44"], "others": ["N 2.19 4.41 8.76", "N 0.01 6.59 8.76", "N 4.41 6.59 8.76", "N 2.19 0.01 8.75", "N 6.59 4.43 8.73", "N 0.03 2.18 8.73", "N 4.39 2.19 8.71", "N 6.59 8.79 8.71", "Nb 6.64 2.24 8.63", "Nb 6.62 6.60 8.46", "Nb 2.20 2.22 8.46", "Nb 2.23 6.62 8.46", "Nb 8.79 4.38 8.46", "Nb 4.37 4.38 8.46", "Nb 8.78 8.77 8.46", "Nb 4.38 8.77 8.45", "Nb 6.73 4.27 6.48", "Nb 8.68 2.32 6.48", "Nb 4.33 2.33 6.48", "Nb 6.74 8.73 6.48", "Nb 8.69 6.74 6.48", "Nb 2.33 4.29 6.48", "Nb 4.29 6.73 6.47", "Nb 2.33 8.70 6.47", "N 6.49 6.51 6.41", "N 2.10 2.09 6.41", "N 2.09 6.49 6.40", "N 0.12 4.53 6.40", "N 4.53 0.13 6.40", "N 4.53 4.54 6.40", "N 0.13 0.13 6.40", "N 6.50 2.10 6.35"]}, "run_times": ["r²SCAN+rVV10 relaxation of the starting surface in our DFT code, with other functionals' single points (64 atoms): 2,398 s on 16 vCPUs (Intel Xeon).", "r²SCAN+rVV10 relaxations of a gas in our DFT code, with other functionals' single points, 4 runs (1 to 2 atoms): 29 to 1,953 s each on 8 vCPUs (AMD EPYC, AMD EPYC 9755).", "relaxations with the treatment undone, on the learned potential PET-MAD-S (1.6): 39 s on 32 vCPUs (AMD EPYC 9755).", "r²SCAN+rVV10 relaxations of the surfaces that products leave behind, in our DFT code, with other functionals' single points, 2 runs (63 atoms): 1,122 to 1,205 s each on 32 vCPUs (AMD EPYC 9755, Intel Xeon 6975P-C).", "basin hopping on the learned potentials PET-MAD-XS and PET-MAD-S (1.6), 2 runs (65 atoms): 909 to 926 s each on 16 vCPUs (AMD EPYC).", "r²SCAN+rVV10 relaxations of a coverage's candidates in our DFT code, with other functionals' single points (65 atoms): 1,989 s on 32 vCPUs (AMD EPYC 9755).", "relaxations with a learned potential, and not DFT (65 atoms): 1 s on one shared H100.", "a look for atoms to remove, on the learned potential PET-MAD-S (1.6): 18 s on 32 vCPUs (AMD EPYC 9755)."]}